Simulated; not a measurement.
{"formula": "SiAs2Te4", "space_group": "R-3m", "property": "Bader charges", "method": {"name": "r²SCAN+rVV10, with Bader's analysis of the density", "program": "our DFT code", "known_error": "In our tests on over 100 crystals, our DFT code's and VASP's mean charges of an element differed by 0.01 e in the median, and by about 0.3 e at most, in perchlorates, where our DFT code's match a calculation with all the electrons."}, "notes": ["Sites are numbered by element in the order of the structure's list, and are given only where an element's atoms differ by 0.05 e or more.", "A Bader charge is not an oxidation state: in a salt it's usually smaller, and in an alloy it also counts how the atoms share the space.", "Our own script averages the atoms' charges, and gives any maximum of the density on a bond between two like atoms of a non-metal or metalloid to those atoms.", "Electrons between the atoms, as in an electride, count as an atom's unless the density has a maximum there.", "The values leave out spin–orbit coupling."], "caution": "The crystal's structure or ground state is in some doubt; see the notes after the results.", "structure": {"cell": {"a": 4.058, "c": 39.458}, "sites": [["Si", "3a", 0, 0, 0], ["As", "6c", 0, 0, 0.4227], ["Te", "6c", 0, 0, 0.1294], ["Te", "6c", 0, 0, 0.2918]], "relaxed_in": "r²SCAN+rVV10", "starting_structure": "a calculated one from the Alexandria database"}, "values": {"mean_charges_e": {"Si": 0.44, "As": 0.16, "Te": -0.19}, "charges_of_unlike_sites_e": {"Te1": -0.08, "Te2": -0.3}, "mean_basin_volumes_Å3": {"Si": 17.7, "As": 20.9, "Te": 32.0}}, "ground_state": {"method": "r²SCAN+rVV10", "program": "our DFT code", "energy_above_hull_meV_per_atom": 113, "magnetic_order": "none"}, "notes_on_the_results": {"notes": ["The remaining notes are on the crystal's structure and ground state.", "The ground state's bands, in r²SCAN+rVV10, touch or overlap only slightly, and that functional can close a real gap."]}, "run_times": {"this_property": ["Our DFT code, r²SCAN+rVV10 single point with Bader charges (7 atoms, 256 k-points): 15 s on 4 vCPUs (AMD EPYC)."]}}